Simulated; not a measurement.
{"material": "SrZrO₃/SrHfO₃ on SrHfO₃(001)", "family": "junctions of perovskite oxides", "design": {"substrate": "SrHfO3", "face": "001", "first": "SrZrO3", "second": "SrHfO3"}, "junction": "SrZrO₃/SrHfO₃ on SrHfO₃(001)", "structure": "perovskite", "substrate": "SrHfO₃", "face": "(001)", "method": {"program": "dft", "version": "0.2.0 for most permittivities and relaxations of superlattices", "settings": "PAW at 520 eV. Each layer is relaxed in r²SCAN as a strained bulk crystal. Its band edges are those of a dielectric-dependent hybrid, which is PBE0 with its share of exact exchange set once to the inverse of the layer's electronic permittivity in r²SCAN. r²SCAN adds the shifts from a finer k-mesh and from spin–orbit coupling. The potentials at the atoms of an r²SCAN superlattice line up the two layers, whose middles are held while the interfaces relax, and the barriers are the mean of its two interfaces'."}, "check_against_measurements": {"summary": "The barrier for holes was compared with five measured junctions (Schafranek et al., 2011; Treske et al., 2015; Baniecki et al., 2017; Kim et al., 2019; Hoffmann et al., 2026), which are too few for a verdict. Two of the five are photoemission values that their authors think 0.3 and 0.4 eV too small, and two more junctions were left out since laboratories disagree. Its mean error was 0.58 eV in a value, more than the measured values' mean size of 0.34 eV, and 0.43 eV in a change between two junctions, which beats predicting no change (0.73 eV) only through one of the five. Two barriers calculated as 1.1 eV were measured as 0.16 and 0.30 eV, and one calculated as −0.54 eV as 0.15 eV. HSE06, which hadn't been chosen beforehand, did better on the same five, with 0.37 eV in a value and 0.16 eV in a change. The barrier for electrons did worse than predicting no change, with a mean error of 1.2 eV on six junctions, whose values were derived from valence offsets and gaps, or from tunnelling fits that their authors call underestimates (Kim et al., 2017 and 2019; Cho et al., 2021). Alloys and the gaps are unchecked.", "properties": {"barrier for holes": {"bar": "missed, with too few cases, an error in a change of 0.43 eV, against a bar of 0.35 and 0.73 for predicting no change, and an error in a value of 0.58 eV, against a bar of 0.17", "least_change_taken_as_resolved": "0.75 eV"}}, "failed": {"barrier for electrons": "an error in a change of 0.83 eV, against a bar of 0.13 and 0.27 for predicting no change"}}, "warnings": "An alloy is one small ordered cell, the interfaces are undoped, and the atoms don't vibrate. Whether a layer could be grown, or would relax its strain, separate or take another structure, is untested. Each bulk layer keeps a centre of inversion, so a ferroelectric is calculated unpolarised. The superlattice's free planes can polarise. In five junctions with a titanate, barring their moves in the plane changed the r²SCAN line-up by up to 0.05 eV. Relaxed in the DFT code's r²SCAN, eleven alloys' lattice constants lay from 0.1% below to 0.8% above the interpolated ones, so an alloy's strains can be out by that much. Two B cations in equal amounts are in rock-salt order, whose gap may be far from a random alloy's. The layers share an AO plane at one interface and a BO₂ plane at the other, and the barriers are the mean of the two. Those planes leave no charge even where the cations' valences differ, so any electron gas is left out.", "definitions": "The barrier for electrons is the second layer's conduction edge less the first's, and that for holes is the first's valence edge less the second's. Of the four methods, the last is the result, and the only one that the check against measurements speaks of. The substrate only sets the lattice in the plane. Strain is positive under tension, against a lattice that in an alloy is interpolated linearly between calculated ones.", "barriers_from_the_first_layer_into_the_second_eV": {"r²SCAN": {"electrons": 0.513, "holes": -0.036}, "HSE06": {"electrons": 0.553, "holes": -0.014}, "dielectric-dependent hybrid": {"electrons": 0.588, "holes": 0.031}, "that hybrid with spin–orbit coupling": {"electrons": 0.536, "holes": -0.016}}, "calculated_alignment": "between straddling and staggered, as one barrier is under 0.1 eV", "layers": [{"material": "SrZrO₃", "is_an_ordered_model_of_an_alloy": false, "strains_along_the_cell_vectors_in_the_plane_percent": [-0.55, -0.55], "principal_strains_in_the_plane_percent": [-0.55, -0.55], "strain_along_the_growth_percent": 0.28, "mean_bonds_A": {"Zr–O": 2.096}, "mean_B_O_B_angles_degrees": {"in the plane": 155.4, "across the plane": 156.3}, "electronic_permittivity_r2scan": 4.25, "share_of_exact_exchange": 0.235, "orbitals_of_the_edges_r2scan": {"valence": {"O 2p": 0.978, "Sr 5s": 0.009}, "conduction": {"O 2p": 0.025, "Zr 4d": 0.975}}, "gap_eV": {"r²SCAN": 4.284, "HSE06": 5.303, "dielectric-dependent hybrid": 5.923, "that hybrid with spin–orbit coupling": 5.917}, "structure_before_relaxing_A": {"symbols": ["O", "O", "O", "O", "O", "O", "O", "O", "O", "O", "O", "O", "Zr", "Zr", "Zr", "Zr", "Sr", "Sr", "Sr", "Sr"], "cell": [[5.78, 0.0, 0.0], [0.0, 5.78, 0.0], [0.0, 0.0, 8.247275]], "positions": [[1.3005, 1.5895, -0.206167], [4.1905, 1.3005, 0.206167], [1.5895, 4.4795, -0.206167], [4.4795, 4.1905, 0.206167], [0.289021, 0.0, 2.061819], [2.600979, 2.89, 2.061819], [1.3005, 1.5895, 4.329805], [4.1905, 1.3005, 3.91747], [1.5895, 4.4795, 4.329805], [4.4795, 4.1905, 3.91747], [-0.289021, 0.0, 6.185456], [3.179021, 2.89, 6.185456], [0.0, 0.0, 0.0], [2.89, 2.89, 0.0], [0.0, 0.0, 4.123638], [2.89, 2.89, 4.123638], [2.89, 0.0, 2.061819], [0.0, 2.89, 2.061819], [2.89, 0.0, 6.185456], [0.0, 2.89, 6.185456]]}, "structure_after_relaxing_A": {"symbols": ["O", "O", "O", "O", "O", "O", "O", "O", "O", "O", "O", "O", "Zr", "Zr", "Zr", "Zr", "Sr", "Sr", "Sr", "Sr"], "cell": [[5.78, 0.0, 0.0], [0.0, 5.78, 0.0], [0.0, 0.0, 8.243256]], "positions": [[1.224931, 1.665821, 7.926015], [4.114931, 1.224179, 0.317241], [1.665069, 4.555821, 7.926015], [4.555069, 4.114179, 0.317241], [0.420042, 0.102154, 2.060814], [2.469958, 2.992154, 2.060814], [1.224931, 1.665821, 4.438869], [4.114931, 1.224179, 3.804387], [1.665069, 4.555821, 4.438869], [4.555069, 4.114179, 3.804387], [5.359958, -0.102154, 6.182442], [3.310042, 2.787846, 6.182442], [0.0, 0.0, 0.0], [2.89, 2.89, 0.0], [0.0, 0.0, 4.121628], [2.89, 2.89, 4.121628], [2.923486, -0.170184, 2.060814], [-0.033486, 2.719816, 2.060814], [2.856514, 0.170184, 6.182442], [0.033486, 3.060184, 6.182442]]}}, {"material": "SrHfO₃", "is_an_ordered_model_of_an_alloy": false, "strains_along_the_cell_vectors_in_the_plane_percent": [0.0, 0.0], "principal_strains_in_the_plane_percent": [0.0, 0.0], "strain_along_the_growth_percent": -0.1, "mean_bonds_A": {"Hf–O": 2.082}, "mean_B_O_B_angles_degrees": {"in the plane": 158.0, "across the plane": 157.3}, "electronic_permittivity_r2scan": 4.08, "share_of_exact_exchange": 0.245, "orbitals_of_the_edges_r2scan": {"valence": {"O 2p": 0.979, "Hf 5p": 0.009, "Hf 4f": 0.009}, "conduction": {"O 2p": 0.023, "Hf 5d": 0.977}}, "gap_eV": {"r²SCAN": 4.762, "HSE06": 5.842, "dielectric-dependent hybrid": 6.542, "that hybrid with spin–orbit coupling": 6.437}, "structure_before_relaxing_A": {"symbols": ["O", "O", "O", "O", "O", "O", "O", "O", "O", "O", "O", "O", "Hf", "Hf", "Hf", "Hf", "Sr", "Sr", "Sr", "Sr"], "cell": [[5.78, 0.0, 0.0], [0.0, 5.78, 0.0], [0.0, 0.0, 8.174]], "positions": [[1.3005, 1.5895, -0.204354], [4.1905, 1.3005, 0.204354], [1.5895, 4.4795, -0.204354], [4.4795, 4.1905, 0.204354], [0.288995, 0.0, 2.0435], [2.601005, 2.89, 2.0435], [1.3005, 1.5895, 4.291354], [4.1905, 1.3005, 3.882646], [1.5895, 4.4795, 4.291354], [4.4795, 4.1905, 3.882646], [-0.288995, 0.0, 6.1305], [3.178995, 2.89, 6.1305], [0.0, 0.0, 0.0], [2.89, 2.89, 0.0], [0.0, 0.0, 4.087], [2.89, 2.89, 4.087], [2.89, 0.0, 2.0435], [0.0, 2.89, 2.0435], [2.89, 0.0, 6.1305], [0.0, 2.89, 6.1305]]}, "structure_after_relaxing_A": {"symbols": ["O", "O", "O", "O", "O", "O", "O", "O", "O", "O", "O", "O", "Hf", "Hf", "Hf", "Hf", "Sr", "Sr", "Sr", "Sr"], "cell": [[5.78, 0.0, 0.0], [0.0, 5.78, 0.0], [0.0, 0.0, 8.165971]], "positions": [[1.258834, 1.631939, 7.868337], [4.148834, 1.258061, 0.297634], [1.631166, 4.521939, 7.868337], [4.521166, 4.148061, 0.297634], [0.401186, 0.085236, 2.041493], [2.488814, 2.975236, 2.041493], [1.258834, 1.631939, 4.380619], [4.148834, 1.258061, 3.785352], [1.631166, 4.521939, 4.380619], [4.521166, 4.148061, 3.785352], [5.378814, -0.085236, 6.124478], [3.291186, 2.804764, 6.124478], [0.0, -0.0, 0.0], [2.89, 2.89, 0.0], [0.0, -0.0, 4.082985], [2.89, 2.89, 4.082985], [2.920669, -0.14694, 2.041493], [-0.030669, 2.74306, 2.041493], [2.859331, 0.14694, 6.124478], [0.030669, 3.03694, 6.124478]]}}], "superlattice": {"thicknesses_A": {"SrHfO₃": 22.5, "SrZrO₃": 26.8}, "atoms_held": [1, 3, 6, 8, 11, 14, 17, 20, 23, 26, 29, 31, 34, 36, 39, 42, 45, 48, 51, 53, 56, 59, 63, 66, 70, 73, 76, 79, 82, 85, 89, 92, 95, 98, 102, 105, 108, 111, 115, 118], "structure_before_relaxing_A": {"symbols": ["O", "O", "O", "O", "O", "O", "O", "O", "O", "O", "O", "O", "O", "O", "O", "O", "O", "O", "O", "O", "O", "O", "O", "O", "O", "O", "O", "O", "O", "O", "O", "O", "O", "Hf", "Hf", "Hf", "Hf", "Hf", "Hf", "Hf", "Hf", "Hf", "Hf", "Hf", "Sr", "Sr", "Sr", "Sr", "Sr", "Sr", "Sr", "Sr", "Sr", "Sr", "Sr", "O", "O", "O", "O", "O", "O", "O", "O", "O", "O", "O", "O", "O", "O", "O", "O", "O", "O", "O", "O", "O", "O", "O", "O", "O", "O", "O", "O", "O", "O", "O", "O", "O", "O", "O", "O", "O", "O", "O", "Zr", "Zr", "Zr", "Zr", "Zr", "Zr", "Zr", "Zr", "Zr", "Zr", "Zr", "Zr", "Zr", "Sr", "Sr", "Sr", "Sr", "Sr", "Sr", "Sr", "Sr", "Sr", "Sr", "Sr", "Sr", "Sr"], "cell": [[5.78, 0.0, 0.0], [0.0, 5.78, 0.0], [0.0, 0.0, 49.247002]], "positions": [[1.258834, 1.631939, 48.949368], [1.258834, 1.631939, 7.868337], [1.258834, 1.631939, 16.034308], [4.148834, 1.258061, 8.463605], [4.148834, 1.258061, 16.629576], [1.631166, 4.521939, 48.949368], [1.631166, 4.521939, 7.868337], [1.631166, 4.521939, 16.034308], [4.521166, 4.148061, 8.463605], [4.521166, 4.148061, 16.629576], [0.401186, 0.085236, 2.041493], [0.401186, 0.085236, 10.207464], [0.401186, 0.085236, 18.373435], [2.488814, 2.975236, 2.041493], [2.488814, 2.975236, 10.207464], [2.488814, 2.975236, 18.373435], [1.258834, 1.631939, 4.380619], [1.258834, 1.631939, 12.54659], [1.258834, 1.631939, 20.712561], [4.148834, 1.258061, 3.785352], [4.148834, 1.258061, 11.951323], [4.148834, 1.258061, 20.117294], [1.631166, 4.521939, 4.380619], [1.631166, 4.521939, 12.54659], [1.631166, 4.521939, 20.712561], [4.521166, 4.148061, 3.785352], [4.521166, 4.148061, 11.951323], [4.521166, 4.148061, 20.117294], [5.378814, 5.694764, 6.124478], [5.378814, 5.694764, 14.290449], [3.291186, 2.804764, 6.124478], [3.291186, 2.804764, 14.290449], [3.291186, 2.804764, 22.45642], [0.0, 0.0, 0.0], [0.0, 0.0, 8.165971], [0.0, 0.0, 16.331942], [2.89, 2.89, 8.165971], [2.89, 2.89, 16.331942], [0.0, 0.0, 4.082985], [0.0, 0.0, 12.248956], [0.0, 0.0, 20.414927], [2.89, 2.89, 4.082985], [2.89, 2.89, 12.248956], [2.89, 2.89, 20.414927], [2.920669, 5.63306, 2.041493], [2.920669, 5.63306, 10.207464], [2.920669, 5.63306, 18.373435], [5.749331, 2.74306, 2.041493], [5.749331, 2.74306, 10.207464], [5.749331, 2.74306, 18.373435], [2.859331, 0.14694, 6.124478], [2.859331, 0.14694, 14.290449], [0.030669, 3.03694, 6.124478], [0.030669, 3.03694, 14.290449], [0.030669, 3.03694, 22.45642], [1.224931, 1.665821, 24.199993], [1.224931, 1.665821, 32.443249], [1.224931, 1.665821, 40.686505], [4.114931, 1.224179, 24.834475], [4.114931, 1.224179, 33.077731], [4.114931, 1.224179, 41.320987], [4.114931, 1.224179, 0.317241], [1.665069, 4.555821, 24.199993], [1.665069, 4.555821, 32.443249], [1.665069, 4.555821, 40.686505], [4.555069, 4.114179, 24.834475], [4.555069, 4.114179, 33.077731], [4.555069, 4.114179, 41.320987], [4.555069, 4.114179, 0.317241], [0.420042, 0.102154, 26.578048], [0.420042, 0.102154, 34.821304], [0.420042, 0.102154, 43.06456], [2.469958, 2.992154, 26.578048], [2.469958, 2.992154, 34.821304], [2.469958, 2.992154, 43.06456], [1.224931, 1.665821, 28.956103], [1.224931, 1.665821, 37.199359], [1.224931, 1.665821, 45.442615], [4.114931, 1.224179, 28.321621], [4.114931, 1.224179, 36.564877], [4.114931, 1.224179, 44.808133], [1.665069, 4.555821, 28.956103], [1.665069, 4.555821, 37.199359], [1.665069, 4.555821, 45.442615], [4.555069, 4.114179, 28.321621], [4.555069, 4.114179, 36.564877], [4.555069, 4.114179, 44.808133], [5.359958, 5.677846, 22.45642], [5.359958, 5.677846, 30.699676], [5.359958, 5.677846, 38.942932], [5.359958, 5.677846, 47.186188], [3.310042, 2.787846, 30.699676], [3.310042, 2.787846, 38.942932], [3.310042, 2.787846, 47.186188], [0.0, 0.0, 24.517234], [0.0, 0.0, 32.76049], [0.0, 0.0, 41.003746], [2.89, 2.89, 24.517234], [2.89, 2.89, 32.76049], [2.89, 2.89, 41.003746], [2.89, 2.89, 0.0], [0.0, 0.0, 28.638862], [0.0, 0.0, 36.882118], [0.0, 0.0, 45.125374], [2.89, 2.89, 28.638862], [2.89, 2.89, 36.882118], [2.89, 2.89, 45.125374], [2.923486, 5.609816, 26.578048], [2.923486, 5.609816, 34.821304], [2.923486, 5.609816, 43.06456], [5.746514, 2.719816, 26.578048], [5.746514, 2.719816, 34.821304], [5.746514, 2.719816, 43.06456], [2.856514, 0.170184, 22.45642], [2.856514, 0.170184, 30.699676], [2.856514, 0.170184, 38.942932], [2.856514, 0.170184, 47.186188], [0.033486, 3.060184, 30.699676], [0.033486, 3.060184, 38.942932], [0.033486, 3.060184, 47.186188]]}, "structure_after_relaxing_A": {"symbols": ["O", "O", "O", "O", "O", "O", "O", "O", "O", "O", "O", "O", "O", "O", "O", "O", "O", "O", "O", "O", "O", "O", "O", "O", "O", "O", "O", "O", "O", "O", "O", "O", "O", "Hf", "Hf", "Hf", "Hf", "Hf", "Hf", "Hf", "Hf", "Hf", "Hf", "Hf", "Sr", "Sr", "Sr", "Sr", "Sr", "Sr", "Sr", "Sr", "Sr", "Sr", "Sr", "O", "O", "O", "O", "O", "O", "O", "O", "O", "O", "O", "O", "O", "O", "O", "O", "O", "O", "O", "O", "O", "O", "O", "O", "O", "O", "O", "O", "O", "O", "O", "O", "O", "O", "O", "O", "O", "O", "O", "Zr", "Zr", "Zr", "Zr", "Zr", "Zr", "Zr", "Zr", "Zr", "Zr", "Zr", "Zr", "Zr", "Sr", "Sr", "Sr", "Sr", "Sr", "Sr", "Sr", "Sr", "Sr", "Sr", "Sr", "Sr", "Sr"], "cell": [[5.78, 0.0, 0.0], [0.0, 5.78, 0.0], [0.0, 0.0, 49.247002]], "positions": [[1.234438, 1.645974, 48.930469], [1.258834, 1.631939, 7.868337], [1.2588, 1.632409, 16.034259], [4.148834, 1.258061, 8.463605], [4.148821, 1.258497, 16.628997], [1.643557, 4.546, 48.929339], [1.631166, 4.521939, 7.868337], [1.631208, 4.522403, 16.033889], [4.521166, 4.148061, 8.463605], [4.521308, 4.148451, 16.62912], [0.404075, 0.088375, 2.036142], [0.401186, 0.085236, 10.207464], [0.402098, 0.086577, 18.373565], [2.482939, 2.981075, 2.045796], [2.488814, 2.975236, 10.207464], [2.487861, 2.976409, 18.373415], [1.26035, 1.630365, 4.381615], [1.258834, 1.631939, 12.54659], [1.259302, 1.633342, 20.714962], [4.150385, 1.258881, 3.783688], [4.148834, 1.258061, 11.951323], [4.149684, 1.261127, 20.113633], [1.631245, 4.521698, 4.382766], [1.631166, 4.521939, 12.54659], [1.630292, 4.523312, 20.715321], [4.521211, 4.148237, 3.784237], [4.521166, 4.148061, 11.951323], [4.519778, 4.151223, 20.113124], [5.379186, 5.694401, 6.123048], [5.378814, 5.694764, 14.290449], [3.292153, 2.804047, 6.125095], [3.291186, 2.804764, 14.290449], [3.299128, 2.796765, 22.456072], [-0.001308, 0.004528, -0.010744], [0.0, 0.0, 8.165971], [0.000189, 0.00051, 16.332033], [2.89, 2.89, 8.165971], [2.889966, 2.890624, 16.332081], [0.00132, -0.000461, 4.080506], [0.0, 0.0, 12.248956], [-0.000723, 0.002864, 20.415205], [2.890307, 2.889885, 4.084909], [2.89, 2.89, 12.248956], [2.891028, 2.893199, 20.415074], [2.921404, 5.629806, 2.04443], [2.920669, 5.63306, 10.207464], [2.921052, 5.634659, 18.372668], [5.748717, 2.73865, 2.043249], [5.749331, 2.74306, 10.207464], [5.749217, 2.744054, 18.372642], [2.859653, 0.146778, 6.124969], [2.859331, 0.14694, 14.290449], [0.031162, 3.037005, 6.124363], [0.030669, 3.03694, 14.290449], [0.031313, 3.048797, 22.452401], [1.220742, 1.669072, 24.204944], [1.224931, 1.665821, 32.443249], [1.224616, 1.665798, 40.686703], [4.111106, 1.219882, 24.828539], [4.114931, 1.224179, 33.077731], [4.11439, 1.223709, 41.320721], [4.135935, 1.234839, 0.296896], [1.668883, 4.559215, 24.204571], [1.665069, 4.555821, 32.443249], [1.66518, 4.556089, 40.686276], [4.558369, 4.109879, 24.829213], [4.555069, 4.114179, 33.077731], [4.555408, 4.113549, 41.320655], [4.546101, 4.134676, 0.295413], [0.418047, 0.10195, 26.578201], [0.420042, 0.102154, 34.821304], [0.418529, 0.101607, 43.065589], [2.471714, 2.991764, 26.578339], [2.469958, 2.992154, 34.821304], [2.470028, 2.992396, 43.063082], [1.224454, 1.665731, 28.955456], [1.224931, 1.665821, 37.199359], [1.221197, 1.669259, 45.439967], [4.114028, 1.222746, 28.321745], [4.114931, 1.224179, 36.564877], [4.112212, 1.221892, 44.810011], [1.665447, 4.55571, 28.955764], [1.665069, 4.555821, 37.199359], [1.666987, 4.558613, 45.441051], [4.556002, 4.112688, 28.321706], [4.555069, 4.114179, 36.564877], [4.556265, 4.113232, 44.81146], [5.370376, 5.687117, 22.45603], [5.359902, 5.677654, 30.699698], [5.359958, 5.677846, 38.942932], [5.367115, 5.683745, 47.191276], [3.310049, 2.787605, 30.699705], [3.310042, 2.787846, 38.942932], [3.306125, 2.790193, 47.180715], [0.001362, -0.00199, 24.517663], [0.0, 0.0, 32.76049], [-0.000183, -0.000114, 41.004388], [2.888847, 2.888181, 24.51775], [2.89, 2.89, 32.76049], [2.890086, 2.88999, 41.003183], [2.891132, 2.894718, -0.010867], [-0.000365, -0.000496, 28.6392], [0.0, 0.0, 36.882118], [-0.00019, 0.000174, 45.127601], [2.890405, 2.889592, 28.639132], [2.89, 2.89, 36.882118], [2.888281, 2.889914, 45.122826], [2.922681, 5.609265, 26.577269], [2.923486, 5.609816, 34.821304], [2.92266, 5.610081, 43.064709], [5.747438, 2.718734, 26.577399], [5.746514, 2.719816, 34.821304], [5.746281, 2.719815, 43.065376], [2.858936, 0.160027, 22.452363], [2.856475, 0.169769, 30.699849], [2.856514, 0.170184, 38.942932], [2.857759, 0.167098, 47.18869], [0.033551, 3.059772, 30.699799], [0.033486, 3.060184, 38.942932], [0.031707, 3.057541, 47.189601]]}}, "run_times": ["r²SCAN relaxation of a strained layer in the DFT code, 4 runs (20 atoms): 47 to 96 s each on 16 vCPUs (Intel Xeon).", "r²SCAN bands and permittivity of a strained layer in the DFT code, 2 runs (20 atoms): 124 to 142 s each on 16 vCPUs (Intel Xeon).", "r²SCAN, HSE06, dielectric-dependent hybrid and spin–orbit levels of a strained layer in the DFT code, 2 runs (20 atoms): 102 to 177 s each on 16 vCPUs (AMD EPYC).", "r²SCAN relaxation of the superlattice (120 atoms): 250 s on 16 vCPUs (Intel Xeon)."]}